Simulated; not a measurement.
{"series": "On SnF₄(001), a reagent hands one Cl to one Sn atom, and leaves with one of the surface's halogen atoms", "what_changes": "the reagent", "about": "These values are gathered from the members' own records, and the series may have further members that aren't given here. A pair of members is compared in the methods that have both. The methods disagree on it if two put it in opposite orders, each by more than any stated margin, and it's otherwise too close to tell if one is within that margin. Signs are counted likewise. A percentage is null where the mean size is within the margin. Agreement between methods doesn't show that they're right.", "quantities": [{"quantity": "the barrier from the lowest earlier minimum on the surface to the saddle, in eV", "methods_and_checks": ["A model of a step in thermal atomic layer etching. Materials and reagents are varied systematically, so this pair needn't be a known or workable etch. A star marks what is bound to the surface. Each gas is the one written molecule, though some would condense or form dimers, as those of Al and Ga do strongly. Plane-wave PAW DFT on slabs in the DFT code, with no zero-point terms. A learned potential proposed the structures, r²SCAN+rVV10 converged them, and any other method is a single point on those. This sort missed our check against the temperatures at which chlorosilanes begin to exchange Cl for F on fluoride powders, which tests only an order. Over 14 cases, the path's highest point over the free reagent in r²SCAN+rVV10 put 16 of 22 like pairs (73%) in the measured order, where the mark was 75% and chance gives 50%. No other reagent or sort of surface was tested. Si(CH₃)₄, which doesn't react, lay above SiCl₄ on 5 of the 5 fluorides that have both values, where the mark was 5 of 6. No single step's measured barrier was found. RPBE has no dispersion term, so can put a state that dispersion binds, as it does a large adsorbed molecule, far too high. The methods' agreement is therefore also counted without it. A search with twice the effort and another seed led DFT to a highest saddle or a product over 0.1 eV lower in 8 of 28 repeated cases (by up to 1.19 eV), and to another sort of outcome in 3. On bare oxides alone, it found a lower one in 4 of 7. "], "members": [{"member": "AlCl(CH₃)₂", "note": "F* + AlCl(CH₃)₂ → Cl* + AlF(CH₃)₂. Al goes to a terminal F of the same Sn atom. The path starts after a move of one of the surface's F, whose barrier is unknown. In r²SCAN+rVV10 this path's own products lie 0.7 eV above the saddle. Its own record lists a doubt.", "r²SCAN+rVV10": 0.28, "HSE06-D3(BJ)": 0.32, "rev-vdW-DF2": 0.34, "RPBE": 0.59}, {"member": "AlCl₂(CH₃)", "note": "F* + AlCl₂(CH₃) → Cl* + AlFCl(CH₃). Al goes to a terminal F of the same Sn atom. The path starts after a move of one of the surface's F, whose barrier is unknown. In r²SCAN+rVV10 this path's own products lie 0.5 eV above the saddle. Its own record lists a doubt.", "r²SCAN+rVV10": 0.3, "HSE06-D3(BJ)": 0.34, "rev-vdW-DF2": 0.37, "RPBE": 0.62, "ωB97M-V": 0.27}, {"member": "BCl₃", "note": "F* + BCl₃ → Cl* + BFCl₂. B goes to a terminal F of the same Sn atom.", "r²SCAN+rVV10": 0.48, "HSE06-D3(BJ)": 0.59, "rev-vdW-DF2": 0.54, "RPBE": 0.94, "ωB97M-V": 0.48}, {"member": "GeCl₄", "note": "F* + GeCl₄ → Cl* + GeFCl₃. Ge goes to a terminal F of the same Sn atom.", "r²SCAN+rVV10": 0.92, "HSE06-D3(BJ)": 1.01, "rev-vdW-DF2": 0.84, "RPBE": 1.1, "ωB97M-V": 1.0}, {"member": "HCl", "note": "F* + HCl → Cl* + HF. H goes to a terminal F of the same Sn atom. No path was found."}, {"member": "SOCl₂", "note": "F* + SOCl₂ → Cl* + SOFCl. S goes to a terminal F of the same Sn atom. No path was found."}, {"member": "SiCl₂(CH₃)₂", "note": "F* + SiCl₂(CH₃)₂ → Cl* + SiFCl(CH₃)₂. Si goes to a terminal F of the same Sn atom. The path starts after a move of one of the surface's F, whose barrier is unknown. Its own record lists a doubt.", "r²SCAN+rVV10": 0.74, "HSE06-D3(BJ)": 0.65, "rev-vdW-DF2": 0.9, "RPBE": 1.11, "ωB97M-V": 0.69}, {"member": "SiCl₃(CH₃)", "note": "F* + SiCl₃(CH₃) → Cl* + SiFCl₂(CH₃). Si goes to a terminal F of the same Sn atom.", "r²SCAN+rVV10": 0.89, "HSE06-D3(BJ)": 0.95, "rev-vdW-DF2": 0.8, "RPBE": 1.11, "ωB97M-V": 0.91}, {"member": "SiCl₄", "note": "F* + SiCl₄ → Cl* + SiFCl₃. Si goes to a terminal F of the same Sn atom.", "r²SCAN+rVV10": 1.01, "HSE06-D3(BJ)": 1.09, "rev-vdW-DF2": 0.96, "RPBE": 1.32, "ωB97M-V": 1.05}, {"member": "SiHCl(CH₃)₂", "note": "F* + SiHCl(CH₃)₂ → Cl* + SiHF(CH₃)₂. Si goes to a terminal F of the same Sn atom. The path starts after a move of one of the surface's F, whose barrier is unknown. Its own record lists a doubt.", "r²SCAN+rVV10": 0.71, "HSE06-D3(BJ)": 0.69, "rev-vdW-DF2": 0.77, "RPBE": 0.96, "ωB97M-V": 0.66}, {"member": "TiCl₄", "note": "F* + TiCl₄ → Cl* + TiFCl₃. Ti goes to a terminal F of the same Sn atom.", "r²SCAN+rVV10": 0.3, "HSE06-D3(BJ)": 0.36, "rev-vdW-DF2": 0.27, "RPBE": 0.41, "ωB97M-V": 0.34}], "agreement": {"margin": 0.03, "all methods but RPBE": {"on_each_member's_sign": {"agree": 9, "disagree": 0}, "on_each_pair's_order": {"agree": 28, "disagree": 5, "too_close_to_tell": 3}}, "all methods": {"on_each_member's_sign": {"agree": 9, "disagree": 0}, "on_each_pair's_order": {"agree": 27, "disagree": 5, "too_close_to_tell": 4}}, "HSE06-D3(BJ) against r²SCAN+rVV10": {"on_each_member's_sign": {"agree": 9, "disagree": 0}, "on_each_pair's_order": {"agree": 31, "disagree": 0, "too_close_to_tell": 5}, "mean_difference": 0.0411, "mean_absolute_difference_as_percent_of_the_mean_size": 10.5, "mean_absolute_difference_in_changes_between_members_as_percent_of_their_mean_size": 19.8}, "rev-vdW-DF2 against r²SCAN+rVV10": {"on_each_member's_sign": {"agree": 9, "disagree": 0}, "on_each_pair's_order": {"agree": 28, "disagree": 2, "too_close_to_tell": 6}, "mean_difference": 0.0178, "mean_absolute_difference_as_percent_of_the_mean_size": 11.7, "mean_absolute_difference_in_changes_between_members_as_percent_of_their_mean_size": 28.3}, "ωB97M-V against r²SCAN+rVV10": {"on_each_member's_sign": {"agree": 8, "disagree": 0}, "on_each_pair's_order": {"agree": 25, "disagree": 0, "too_close_to_tell": 3}, "mean_difference": 0.00625, "mean_absolute_difference_as_percent_of_the_mean_size": 5.8, "mean_absolute_difference_in_changes_between_members_as_percent_of_their_mean_size": 17.0}, "RPBE against r²SCAN+rVV10": {"on_each_member's_sign": {"agree": 9, "disagree": 0}, "on_each_pair's_order": {"agree": 28, "disagree": 0, "too_close_to_tell": 8}, "mean_difference": 0.281, "mean_absolute_difference_as_percent_of_the_mean_size": 44.9, "mean_absolute_difference_in_changes_between_members_as_percent_of_their_mean_size": 35.9}}}, {"quantity": "the largest rise on the whole way from the reactants to the products, any desorption included, in eV", "methods_and_checks": ["A model of a step in thermal atomic layer etching. Materials and reagents are varied systematically, so this pair needn't be a known or workable etch. A star marks what is bound to the surface. Each gas is the one written molecule, though some would condense or form dimers, as those of Al and Ga do strongly. Plane-wave PAW DFT on slabs in the DFT code, with no zero-point terms. A learned potential proposed the structures, r²SCAN+rVV10 converged them, and any other method is a single point on those. This sort missed our check against the temperatures at which chlorosilanes begin to exchange Cl for F on fluoride powders, which tests only an order. Over 14 cases, the path's highest point over the free reagent in r²SCAN+rVV10 put 16 of 22 like pairs (73%) in the measured order, where the mark was 75% and chance gives 50%. No other reagent or sort of surface was tested. Si(CH₃)₄, which doesn't react, lay above SiCl₄ on 5 of the 5 fluorides that have both values, where the mark was 5 of 6. No single step's measured barrier was found. RPBE has no dispersion term, so can put a state that dispersion binds, as it does a large adsorbed molecule, far too high. The methods' agreement is therefore also counted without it. A search with twice the effort and another seed led DFT to a highest saddle or a product over 0.1 eV lower in 8 of 28 repeated cases (by up to 1.19 eV), and to another sort of outcome in 3. On bare oxides alone, it found a lower one in 4 of 7. "], "members": [{"member": "AlCl(CH₃)₂", "note": "F* + AlCl(CH₃)₂ → Cl* + AlF(CH₃)₂. Al goes to a terminal F of the same Sn atom. The path starts after a move of one of the surface's F, whose barrier is unknown. In r²SCAN+rVV10 this path's own products lie 0.7 eV above the saddle. Its own record lists a doubt.", "r²SCAN+rVV10": 1.25, "HSE06-D3(BJ)": 1.06, "rev-vdW-DF2": 1.02, "RPBE": 0.59}, {"member": "AlCl₂(CH₃)", "note": "F* + AlCl₂(CH₃) → Cl* + AlFCl(CH₃). Al goes to a terminal F of the same Sn atom. The path starts after a move of one of the surface's F, whose barrier is unknown. In r²SCAN+rVV10 this path's own products lie 0.5 eV above the saddle. Its own record lists a doubt.", "r²SCAN+rVV10": 1.18, "HSE06-D3(BJ)": 1.0, "rev-vdW-DF2": 0.89, "RPBE": 0.62, "ωB97M-V": 1.09}, {"member": "BCl₃", "note": "F* + BCl₃ → Cl* + BFCl₂. B goes to a terminal F of the same Sn atom.", "r²SCAN+rVV10": 0.48, "HSE06-D3(BJ)": 0.59, "rev-vdW-DF2": 0.54, "RPBE": 1.26, "ωB97M-V": 0.48}, {"member": "GeCl₄", "note": "F* + GeCl₄ → Cl* + GeFCl₃. Ge goes to a terminal F of the same Sn atom.", "r²SCAN+rVV10": 0.92, "HSE06-D3(BJ)": 1.01, "rev-vdW-DF2": 0.84, "RPBE": 1.58, "ωB97M-V": 1.0}, {"member": "HCl", "note": "F* + HCl → Cl* + HF. H goes to a terminal F of the same Sn atom. No path was found."}, {"member": "SOCl₂", "note": "F* + SOCl₂ → Cl* + SOFCl. S goes to a terminal F of the same Sn atom. No path was found."}, {"member": "SiCl₂(CH₃)₂", "note": "F* + SiCl₂(CH₃)₂ → Cl* + SiFCl(CH₃)₂. Si goes to a terminal F of the same Sn atom. The path starts after a move of one of the surface's F, whose barrier is unknown. Its own record lists a doubt.", "r²SCAN+rVV10": 0.74, "HSE06-D3(BJ)": 0.65, "rev-vdW-DF2": 0.9, "RPBE": 1.38, "ωB97M-V": 0.69}, {"member": "SiCl₃(CH₃)", "note": "F* + SiCl₃(CH₃) → Cl* + SiFCl₂(CH₃). Si goes to a terminal F of the same Sn atom.", "r²SCAN+rVV10": 0.89, "HSE06-D3(BJ)": 0.95, "rev-vdW-DF2": 0.8, "RPBE": 1.56, "ωB97M-V": 0.91}, {"member": "SiCl₄", "note": "F* + SiCl₄ → Cl* + SiFCl₃. Si goes to a terminal F of the same Sn atom.", "r²SCAN+rVV10": 1.01, "HSE06-D3(BJ)": 1.09, "rev-vdW-DF2": 0.96, "RPBE": 1.74, "ωB97M-V": 1.05}, {"member": "SiHCl(CH₃)₂", "note": "F* + SiHCl(CH₃)₂ → Cl* + SiHF(CH₃)₂. Si goes to a terminal F of the same Sn atom. The path starts after a move of one of the surface's F, whose barrier is unknown. Its own record lists a doubt.", "r²SCAN+rVV10": 0.71, "HSE06-D3(BJ)": 0.69, "rev-vdW-DF2": 0.77, "RPBE": 0.96, "ωB97M-V": 0.66}, {"member": "TiCl₄", "note": "F* + TiCl₄ → Cl* + TiFCl₃. Ti goes to a terminal F of the same Sn atom.", "r²SCAN+rVV10": 0.6, "HSE06-D3(BJ)": 0.51, "rev-vdW-DF2": 0.36, "RPBE": 1.01, "ωB97M-V": 0.56}], "agreement": {"margin": 0.03, "all methods but RPBE": {"on_each_member's_sign": {"agree": 9, "disagree": 0}, "on_each_pair's_order": {"agree": 26, "disagree": 5, "too_close_to_tell": 5}}, "all methods": {"on_each_member's_sign": {"agree": 9, "disagree": 0}, "on_each_pair's_order": {"agree": 13, "disagree": 20, "too_close_to_tell": 3}}, "HSE06-D3(BJ) against r²SCAN+rVV10": {"on_each_member's_sign": {"agree": 9, "disagree": 0}, "on_each_pair's_order": {"agree": 30, "disagree": 2, "too_close_to_tell": 4}, "mean_difference": -0.0256, "mean_absolute_difference_as_percent_of_the_mean_size": 11.7, "mean_absolute_difference_in_changes_between_members_as_percent_of_their_mean_size": 44.6}, "rev-vdW-DF2 against r²SCAN+rVV10": {"on_each_member's_sign": {"agree": 9, "disagree": 0}, "on_each_pair's_order": {"agree": 28, "disagree": 4, "too_close_to_tell": 4}, "mean_difference": -0.0778, "mean_absolute_difference_as_percent_of_the_mean_size": 16.2, "mean_absolute_difference_in_changes_between_members_as_percent_of_their_mean_size": 59.3}, "ωB97M-V against r²SCAN+rVV10": {"on_each_member's_sign": {"agree": 8, "disagree": 0}, "on_each_pair's_order": {"agree": 26, "disagree": 0, "too_close_to_tell": 2}, "mean_difference": -0.0112, "mean_absolute_difference_as_percent_of_the_mean_size": 5.7, "mean_absolute_difference_in_changes_between_members_as_percent_of_their_mean_size": 24.5}, "RPBE against r²SCAN+rVV10": {"on_each_member's_sign": {"agree": 9, "disagree": 0}, "on_each_pair's_order": {"agree": 16, "disagree": 17, "too_close_to_tell": 3}, "mean_difference": 0.324, "mean_absolute_difference_as_percent_of_the_mean_size": 68.9, "mean_absolute_difference_in_changes_between_members_as_percent_of_their_mean_size": 191.4}}}, {"quantity": "the saddle's energy from the gas, in eV", "methods_and_checks": ["A model of a step in thermal atomic layer etching. Materials and reagents are varied systematically, so this pair needn't be a known or workable etch. A star marks what is bound to the surface. Each gas is the one written molecule, though some would condense or form dimers, as those of Al and Ga do strongly. Plane-wave PAW DFT on slabs in the DFT code, with no zero-point terms. A learned potential proposed the structures, r²SCAN+rVV10 converged them, and any other method is a single point on those. This sort missed our check against the temperatures at which chlorosilanes begin to exchange Cl for F on fluoride powders, which tests only an order. Over 14 cases, the path's highest point over the free reagent in r²SCAN+rVV10 put 16 of 22 like pairs (73%) in the measured order, where the mark was 75% and chance gives 50%. No other reagent or sort of surface was tested. Si(CH₃)₄, which doesn't react, lay above SiCl₄ on 5 of the 5 fluorides that have both values, where the mark was 5 of 6. No single step's measured barrier was found. RPBE has no dispersion term, so can put a state that dispersion binds, as it does a large adsorbed molecule, far too high. The methods' agreement is therefore also counted without it. A search with twice the effort and another seed led DFT to a highest saddle or a product over 0.1 eV lower in 8 of 28 repeated cases (by up to 1.19 eV), and to another sort of outcome in 3. On bare oxides alone, it found a lower one in 4 of 7. "], "members": [{"member": "AlCl(CH₃)₂", "note": "F* + AlCl(CH₃)₂ → Cl* + AlF(CH₃)₂. Al goes to a terminal F of the same Sn atom. The path starts after a move of one of the surface's F, whose barrier is unknown. In r²SCAN+rVV10 this path's own products lie 0.7 eV above the saddle. Its own record lists a doubt.", "r²SCAN+rVV10": -1.22, "HSE06-D3(BJ)": -1.0, "rev-vdW-DF2": -1.26, "RPBE": -0.37}, {"member": "AlCl₂(CH₃)", "note": "F* + AlCl₂(CH₃) → Cl* + AlFCl(CH₃). Al goes to a terminal F of the same Sn atom. The path starts after a move of one of the surface's F, whose barrier is unknown. In r²SCAN+rVV10 this path's own products lie 0.5 eV above the saddle. Its own record lists a doubt.", "r²SCAN+rVV10": -1.02, "HSE06-D3(BJ)": -0.8, "rev-vdW-DF2": -1.04, "RPBE": -0.19, "ωB97M-V": -0.98}, {"member": "BCl₃", "note": "F* + BCl₃ → Cl* + BFCl₂. B goes to a terminal F of the same Sn atom.", "r²SCAN+rVV10": 0.17, "HSE06-D3(BJ)": 0.32, "rev-vdW-DF2": 0.33, "RPBE": 1.26, "ωB97M-V": 0.18}, {"member": "GeCl₄", "note": "F* + GeCl₄ → Cl* + GeFCl₃. Ge goes to a terminal F of the same Sn atom.", "r²SCAN+rVV10": 0.51, "HSE06-D3(BJ)": 0.66, "rev-vdW-DF2": 0.58, "RPBE": 1.58, "ωB97M-V": 0.59}, {"member": "HCl", "note": "F* + HCl → Cl* + HF. H goes to a terminal F of the same Sn atom. No path was found."}, {"member": "SOCl₂", "note": "F* + SOCl₂ → Cl* + SOFCl. S goes to a terminal F of the same Sn atom. No path was found."}, {"member": "SiCl₂(CH₃)₂", "note": "F* + SiCl₂(CH₃)₂ → Cl* + SiFCl(CH₃)₂. Si goes to a terminal F of the same Sn atom. The path starts after a move of one of the surface's F, whose barrier is unknown. Its own record lists a doubt.", "r²SCAN+rVV10": 0.33, "HSE06-D3(BJ)": 0.45, "rev-vdW-DF2": 0.36, "RPBE": 1.38, "ωB97M-V": 0.35}, {"member": "SiCl₃(CH₃)", "note": "F* + SiCl₃(CH₃) → Cl* + SiFCl₂(CH₃). Si goes to a terminal F of the same Sn atom.", "r²SCAN+rVV10": 0.47, "HSE06-D3(BJ)": 0.59, "rev-vdW-DF2": 0.52, "RPBE": 1.56, "ωB97M-V": 0.5}, {"member": "SiCl₄", "note": "F* + SiCl₄ → Cl* + SiFCl₃. Si goes to a terminal F of the same Sn atom.", "r²SCAN+rVV10": 0.65, "HSE06-D3(BJ)": 0.76, "rev-vdW-DF2": 0.72, "RPBE": 1.74, "ωB97M-V": 0.7}, {"member": "SiHCl(CH₃)₂", "note": "F* + SiHCl(CH₃)₂ → Cl* + SiHF(CH₃)₂. Si goes to a terminal F of the same Sn atom. The path starts after a move of one of the surface's F, whose barrier is unknown. Its own record lists a doubt.", "r²SCAN+rVV10": 0.27, "HSE06-D3(BJ)": 0.41, "rev-vdW-DF2": 0.15, "RPBE": 0.93, "ωB97M-V": 0.24}, {"member": "TiCl₄", "note": "F* + TiCl₄ → Cl* + TiFCl₃. Ti goes to a terminal F of the same Sn atom.", "r²SCAN+rVV10": -0.16, "HSE06-D3(BJ)": -0.04, "rev-vdW-DF2": 0.02, "RPBE": 1.01, "ωB97M-V": -0.1}], "agreement": {"margin": 0.03, "all methods but RPBE": {"on_each_member's_sign": {"agree": 8, "disagree": 0, "too_close_to_tell": 1}, "on_each_pair's_order": {"agree": 34, "disagree": 1, "too_close_to_tell": 1}}, "all methods": {"on_each_member's_sign": {"agree": 8, "disagree": 1}, "on_each_pair's_order": {"agree": 32, "disagree": 2, "too_close_to_tell": 2}}, "HSE06-D3(BJ) against r²SCAN+rVV10": {"on_each_member's_sign": {"agree": 9, "disagree": 0}, "on_each_pair's_order": {"agree": 36, "disagree": 0}, "mean_difference": 0.15, "mean_absolute_difference_as_percent_of_the_mean_size": 28.1, "mean_absolute_difference_in_changes_between_members_as_percent_of_their_mean_size": 6.2}, "rev-vdW-DF2 against r²SCAN+rVV10": {"on_each_member's_sign": {"agree": 8, "disagree": 0, "too_close_to_tell": 1}, "on_each_pair's_order": {"agree": 34, "disagree": 1, "too_close_to_tell": 1}, "mean_difference": 0.0422, "mean_absolute_difference_as_percent_of_the_mean_size": 15.4, "mean_absolute_difference_in_changes_between_members_as_percent_of_their_mean_size": 15.0}, "ωB97M-V against r²SCAN+rVV10": {"on_each_member's_sign": {"agree": 8, "disagree": 0}, "on_each_pair's_order": {"agree": 28, "disagree": 0}, "mean_difference": 0.0325, "mean_absolute_difference_as_percent_of_the_mean_size": 8.9, "mean_absolute_difference_in_changes_between_members_as_percent_of_their_mean_size": 7.0}, "RPBE against r²SCAN+rVV10": {"on_each_member's_sign": {"agree": 8, "disagree": 1}, "on_each_pair's_order": {"agree": 33, "disagree": 2, "too_close_to_tell": 1}, "mean_difference": 0.989, "mean_absolute_difference_as_percent_of_the_mean_size": 185.4, "mean_absolute_difference_in_changes_between_members_as_percent_of_their_mean_size": 24.8}}}, {"quantity": "the adsorption energy, in eV", "methods_and_checks": ["A model of a step in thermal atomic layer etching. Materials and reagents are varied systematically, so this pair needn't be a known or workable etch. A star marks what is bound to the surface. Each gas is the one written molecule, though some would condense or form dimers, as those of Al and Ga do strongly. Plane-wave PAW DFT on slabs in the DFT code, with no zero-point terms. A learned potential proposed the structures, r²SCAN+rVV10 converged them, and any other method is a single point on those. This sort missed our check against the temperatures at which chlorosilanes begin to exchange Cl for F on fluoride powders, which tests only an order. Over 14 cases, the path's highest point over the free reagent in r²SCAN+rVV10 put 16 of 22 like pairs (73%) in the measured order, where the mark was 75% and chance gives 50%. No other reagent or sort of surface was tested. Si(CH₃)₄, which doesn't react, lay above SiCl₄ on 5 of the 5 fluorides that have both values, where the mark was 5 of 6. No single step's measured barrier was found. RPBE has no dispersion term, so can put a state that dispersion binds, as it does a large adsorbed molecule, far too high. The methods' agreement is therefore also counted without it. A search with twice the effort and another seed led DFT to a highest saddle or a product over 0.1 eV lower in 8 of 28 repeated cases (by up to 1.19 eV), and to another sort of outcome in 3. On bare oxides alone, it found a lower one in 4 of 7. "], "members": [{"member": "AlCl(CH₃)₂", "note": "F* + AlCl(CH₃)₂ → Cl* + AlF(CH₃)₂. The gas is bound as an adduct, by its Al to the surface's F. A ligand has all but passed to the surface. Its own record lists a doubt.", "r²SCAN+rVV10": -1.49, "HSE06-D3(BJ)": -1.32, "rev-vdW-DF2": -1.59, "RPBE": -0.97}, {"member": "AlCl₂(CH₃)", "note": "F* + AlCl₂(CH₃) → Cl* + AlFCl(CH₃). The gas is bound as an adduct, by its Al to the surface's F. Its own record lists a doubt.", "r²SCAN+rVV10": -1.32, "HSE06-D3(BJ)": -1.15, "rev-vdW-DF2": -1.41, "RPBE": -0.81, "ωB97M-V": -1.25}, {"member": "BCl₃", "note": "F* + BCl₃ → Cl* + BFCl₂.", "r²SCAN+rVV10": -0.31, "HSE06-D3(BJ)": -0.27, "rev-vdW-DF2": -0.21, "RPBE": 0.31, "ωB97M-V": -0.3}, {"member": "GeCl₄", "note": "F* + GeCl₄ → Cl* + GeFCl₃.", "r²SCAN+rVV10": -0.41, "HSE06-D3(BJ)": -0.36, "rev-vdW-DF2": -0.26, "RPBE": 0.48, "ωB97M-V": -0.4}, {"member": "HCl", "note": "F* + HCl → Cl* + HF.", "r²SCAN+rVV10": -0.28, "HSE06-D3(BJ)": -0.21, "rev-vdW-DF2": -0.18, "RPBE": 0.18, "ωB97M-V": -0.25}, {"member": "SOCl₂", "note": "F* + SOCl₂ → Cl* + SOFCl.", "r²SCAN+rVV10": -0.52, "HSE06-D3(BJ)": -0.47, "rev-vdW-DF2": -0.36, "RPBE": 0.25, "ωB97M-V": -0.54}, {"member": "SiCl₂(CH₃)₂", "note": "F* + SiCl₂(CH₃)₂ → Cl* + SiFCl(CH₃)₂. Its own record lists a doubt.", "r²SCAN+rVV10": -0.4, "HSE06-D3(BJ)": -0.2, "rev-vdW-DF2": -0.54, "RPBE": 0.27, "ωB97M-V": -0.35}, {"member": "SiCl₃(CH₃)", "note": "F* + SiCl₃(CH₃) → Cl* + SiFCl₂(CH₃).", "r²SCAN+rVV10": -0.41, "HSE06-D3(BJ)": -0.36, "rev-vdW-DF2": -0.27, "RPBE": 0.45, "ωB97M-V": -0.41}, {"member": "SiCl₄", "note": "F* + SiCl₄ → Cl* + SiFCl₃.", "r²SCAN+rVV10": -0.36, "HSE06-D3(BJ)": -0.33, "rev-vdW-DF2": -0.23, "RPBE": 0.42, "ωB97M-V": -0.35}, {"member": "SiHCl(CH₃)₂", "note": "F* + SiHCl(CH₃)₂ → Cl* + SiHF(CH₃)₂. Its own record lists a doubt.", "r²SCAN+rVV10": -0.44, "HSE06-D3(BJ)": -0.28, "rev-vdW-DF2": -0.62, "RPBE": -0.03, "ωB97M-V": -0.42}, {"member": "TiCl₄", "note": "F* + TiCl₄ → Cl* + TiFCl₃.", "r²SCAN+rVV10": -0.46, "HSE06-D3(BJ)": -0.4, "rev-vdW-DF2": -0.25, "RPBE": 0.6, "ωB97M-V": -0.45}], "agreement": {"margin": 0.03, "all methods but RPBE": {"on_each_member's_sign": {"agree": 11, "disagree": 0}, "on_each_pair's_order": {"agree": 34, "disagree": 11, "too_close_to_tell": 10}}, "all methods": {"on_each_member's_sign": {"agree": 2, "disagree": 8, "too_close_to_tell": 1}, "on_each_pair's_order": {"agree": 26, "disagree": 26, "too_close_to_tell": 3}}, "HSE06-D3(BJ) against r²SCAN+rVV10": {"on_each_member's_sign": {"agree": 11, "disagree": 0}, "on_each_pair's_order": {"agree": 41, "disagree": 3, "too_close_to_tell": 11}, "mean_difference": 0.0955, "mean_absolute_difference_as_percent_of_the_mean_size": 16.4, "mean_absolute_difference_in_changes_between_members_as_percent_of_their_mean_size": 18.4}, "rev-vdW-DF2 against r²SCAN+rVV10": {"on_each_member's_sign": {"agree": 11, "disagree": 0}, "on_each_pair's_order": {"agree": 40, "disagree": 3, "too_close_to_tell": 12}, "mean_difference": 0.0436, "mean_absolute_difference_as_percent_of_the_mean_size": 23.4, "mean_absolute_difference_in_changes_between_members_as_percent_of_their_mean_size": 41.0}, "ωB97M-V against r²SCAN+rVV10": {"on_each_member's_sign": {"agree": 10, "disagree": 0}, "on_each_pair's_order": {"agree": 37, "disagree": 0, "too_close_to_tell": 8}, "mean_difference": 0.019, "mean_absolute_difference_as_percent_of_the_mean_size": 4.7, "mean_absolute_difference_in_changes_between_members_as_percent_of_their_mean_size": 11.3}, "RPBE against r²SCAN+rVV10": {"on_each_member's_sign": {"agree": 2, "disagree": 8, "too_close_to_tell": 1}, "on_each_pair's_order": {"agree": 30, "disagree": 16, "too_close_to_tell": 9}, "mean_difference": 0.686, "mean_absolute_difference_as_percent_of_the_mean_size": 118.0, "mean_absolute_difference_in_changes_between_members_as_percent_of_their_mean_size": 62.4}}}, {"quantity": "the reaction energy, in eV", "methods_and_checks": ["A model of a step in thermal atomic layer etching. Materials and reagents are varied systematically, so this pair needn't be a known or workable etch. A star marks what is bound to the surface. Each gas is the one written molecule, though some would condense or form dimers, as those of Al and Ga do strongly. Plane-wave PAW DFT on slabs in the DFT code, with no zero-point terms. A learned potential proposed the structures, r²SCAN+rVV10 converged them, and any other method is a single point on those. This sort missed our check against the temperatures at which chlorosilanes begin to exchange Cl for F on fluoride powders, which tests only an order. Over 14 cases, the path's highest point over the free reagent in r²SCAN+rVV10 put 16 of 22 like pairs (73%) in the measured order, where the mark was 75% and chance gives 50%. No other reagent or sort of surface was tested. Si(CH₃)₄, which doesn't react, lay above SiCl₄ on 5 of the 5 fluorides that have both values, where the mark was 5 of 6. No single step's measured barrier was found. RPBE has no dispersion term, so can put a state that dispersion binds, as it does a large adsorbed molecule, far too high. The methods' agreement is therefore also counted without it. A search with twice the effort and another seed led DFT to a highest saddle or a product over 0.1 eV lower in 8 of 28 repeated cases (by up to 1.19 eV), and to another sort of outcome in 3. On bare oxides alone, it found a lower one in 4 of 7. "], "members": [{"member": "AlCl(CH₃)₂", "note": "F* + AlCl(CH₃)₂ → Cl* + AlF(CH₃)₂. Its own record lists a doubt.", "r²SCAN+rVV10": -0.51, "HSE06-D3(BJ)": -0.57, "rev-vdW-DF2": -0.57, "RPBE": -0.42}, {"member": "AlCl₂(CH₃)", "note": "F* + AlCl₂(CH₃) → Cl* + AlFCl(CH₃). Its own record lists a doubt.", "r²SCAN+rVV10": -0.54, "HSE06-D3(BJ)": -0.6, "rev-vdW-DF2": -0.59, "RPBE": -0.43, "ωB97M-V": -0.6}, {"member": "BCl₃", "note": "F* + BCl₃ → Cl* + BFCl₂.", "r²SCAN+rVV10": -0.9, "HSE06-D3(BJ)": -0.97, "rev-vdW-DF2": -0.88, "RPBE": -0.75, "ωB97M-V": -0.98}, {"member": "GeCl₄", "note": "F* + GeCl₄ → Cl* + GeFCl₃.", "r²SCAN+rVV10": -0.22, "HSE06-D3(BJ)": -0.26, "rev-vdW-DF2": -0.21, "RPBE": -0.12, "ωB97M-V": -0.26}, {"member": "HCl", "note": "F* + HCl → Cl* + HF.", "r²SCAN+rVV10": -0.3, "HSE06-D3(BJ)": -0.43, "rev-vdW-DF2": -0.33, "RPBE": -0.2, "ωB97M-V": -0.36}, {"member": "SOCl₂", "note": "F* + SOCl₂ → Cl* + SOFCl.", "r²SCAN+rVV10": -0.35, "HSE06-D3(BJ)": -0.45, "rev-vdW-DF2": -0.31, "RPBE": -0.19, "ωB97M-V": -0.52}, {"member": "SiCl₂(CH₃)₂", "note": "F* + SiCl₂(CH₃)₂ → Cl* + SiFCl(CH₃)₂. Its own record lists a doubt.", "r²SCAN+rVV10": -0.77, "HSE06-D3(BJ)": -0.8, "rev-vdW-DF2": -0.76, "RPBE": -0.62, "ωB97M-V": -0.82}, {"member": "SiCl₃(CH₃)", "note": "F* + SiCl₃(CH₃) → Cl* + SiFCl₂(CH₃).", "r²SCAN+rVV10": -0.82, "HSE06-D3(BJ)": -0.85, "rev-vdW-DF2": -0.8, "RPBE": -0.66, "ωB97M-V": -0.87}, {"member": "SiCl₄", "note": "F* + SiCl₄ → Cl* + SiFCl₃.", "r²SCAN+rVV10": -0.84, "HSE06-D3(BJ)": -0.86, "rev-vdW-DF2": -0.81, "RPBE": -0.67, "ωB97M-V": -0.88}, {"member": "SiHCl(CH₃)₂", "note": "F* + SiHCl(CH₃)₂ → Cl* + SiHF(CH₃)₂. Its own record lists a doubt.", "r²SCAN+rVV10": -0.69, "HSE06-D3(BJ)": -0.73, "rev-vdW-DF2": -0.69, "RPBE": -0.54, "ωB97M-V": -0.74}, {"member": "TiCl₄", "note": "F* + TiCl₄ → Cl* + TiFCl₃.", "r²SCAN+rVV10": -0.51, "HSE06-D3(BJ)": -0.57, "rev-vdW-DF2": -0.54, "RPBE": -0.46, "ωB97M-V": -0.6}], "agreement": {"margin": 0.03, "all methods but RPBE": {"on_each_member's_sign": {"agree": 11, "disagree": 0}, "on_each_pair's_order": {"agree": 50, "disagree": 0, "too_close_to_tell": 5}}, "all methods": {"on_each_member's_sign": {"agree": 11, "disagree": 0}, "on_each_pair's_order": {"agree": 50, "disagree": 0, "too_close_to_tell": 5}}, "HSE06-D3(BJ) against r²SCAN+rVV10": {"on_each_member's_sign": {"agree": 11, "disagree": 0}, "on_each_pair's_order": {"agree": 50, "disagree": 0, "too_close_to_tell": 5}, "mean_difference": -0.0582, "mean_absolute_difference_as_percent_of_the_mean_size": 9.9, "mean_absolute_difference_in_changes_between_members_as_percent_of_their_mean_size": 13.2}, "rev-vdW-DF2 against r²SCAN+rVV10": {"on_each_member's_sign": {"agree": 11, "disagree": 0}, "on_each_pair's_order": {"agree": 50, "disagree": 0, "too_close_to_tell": 5}, "mean_difference": -0.00364, "mean_absolute_difference_as_percent_of_the_mean_size": 4.7, "mean_absolute_difference_in_changes_between_members_as_percent_of_their_mean_size": 14.1}, "ωB97M-V against r²SCAN+rVV10": {"on_each_member's_sign": {"agree": 10, "disagree": 0}, "on_each_pair's_order": {"agree": 43, "disagree": 0, "too_close_to_tell": 2}, "mean_difference": -0.069, "mean_absolute_difference_as_percent_of_the_mean_size": 11.6, "mean_absolute_difference_in_changes_between_members_as_percent_of_their_mean_size": 13.0}, "RPBE against r²SCAN+rVV10": {"on_each_member's_sign": {"agree": 11, "disagree": 0}, "on_each_pair's_order": {"agree": 50, "disagree": 0, "too_close_to_tell": 5}, "mean_difference": 0.126, "mean_absolute_difference_as_percent_of_the_mean_size": 21.6, "mean_absolute_difference_in_changes_between_members_as_percent_of_their_mean_size": 15.6}}}]}